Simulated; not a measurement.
{"formula": "HfTi2O", "space_group": "Cmmm", "property": "surface energy and work function", "of": {"face": "(0 1 0)", "terminations": ["Ti, with Ti at 1.29 Å beneath it as cut", "HfO, with Ti at 1.44 Å beneath it as cut"]}, "method": {"name": "r²SCAN on a slab", "program": "dft", "known_error": "In our r²SCAN tests, work functions were 0.2 eV too low on average and up to 0.7 (37 faces of 16 crystals), and five elements' mean surface energies within 21% of measurement; compounds' are untested."}, "notes": ["The surface stress is rough: in our test on one face of a metal, it went from 0.8 to 1.9 N/m with the mesh and the thickness.", "The cut breaks 43.1 Hf–Ti (3.11 to 3.12 Å), 14.4 Ti–O (2.08 Å) and 7.2 Ti–Ti (2.88 Å) bonds per nm², for the two new faces together.", "The slab's two sides differ, so its energy and stress are their means, and any pair of numbers is in the order of the terminations.", "The slab is bare and stoichiometric. A learned potential (PET-OMat) chose its cut and starting positions, from which r²SCAN relaxed it, with its middle held. A reconstruction may have been missed, and no other thickness was tried.", "The values leave out spin–orbit coupling."], "values": {"mean_surface_energy_J_per_m2": 2.54, "work_function_eV": [3.48, 3.2], "mean_tensile_surface_stress_averaged_over_directions_N_per_m": 1.5, "outer_atoms_move_out_from_slab_middle_A": [{"Ti": -0.18}, {"Hf": -0.18, "O": -0.12}]}, "structure": {"cell": {"a": 4.628, "b": 8.333, "c": 3.007}, "sites": [["Hf", "2a", 0, 0, 0], ["Ti", "4j", 0, 0.3275, 0.5], ["O", "2b", 0.5, 0, 0]], "relaxed_in": "r²SCAN", "starting_structure": "a calculated one, made by putting other elements into a structure from the Materials Project or the Crystallography Open Database and relaxing it with the learned potential PET-OMat", "slab": {"atoms": 16, "thickness_A": 16.7, "surface_cell": {"a": 3.01, "b": 4.63, "gamma": 90.0}}}, "ground_state": {"method": "r²SCAN", "program": "dft", "energy_above_hull_meV_per_atom": 0, "magnetic_order": "none"}, "run_times": {"this_property": ["The learned potential PET-OMat, first guess at the structure, which DFT may not use (4 atoms): 18 s on 4 vCPUs (Intel Xeon).", "The learned potential PET-OMat, screening and relaxations of candidate slabs, 3 runs (at most 112 atoms): from 20 s (1 face) to 87 s (13 faces) on 16 vCPUs, summing to 2.2 min.", "r²SCAN relaxation in a fixed cell (24 atoms, 64 k-points, cell with vacuum, 6 steps): 4 s on one H100 GPU.", "r²SCAN relaxation in a fixed cell, 3 runs (cell with vacuum, 5 steps): from 36 s (16 atoms, 96 k-points) to 51 s (32 atoms, 48 k-points) on 16 vCPUs (AMD EPYC), summing to 2.1 min.", "r²SCAN single point, 5 runs: from 18 s (8 atoms, 1,836 k-points) to 50 s (32 atoms, 108 k-points, cell with vacuum) on 16 vCPUs (AMD EPYC), summing to 3.2 min.", "r²SCAN single point, 3 runs (4 atoms): from 21 s (3,672 k-points) to 38 s (3,456 k-points) on 4 vCPUs, summing to 92 s.", "Together these used 2.1 vCPU-hours and 4 s of an H100.", "These runs were for 4 cuts of its faces together."]}}